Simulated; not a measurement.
{"formula": "ZnCr2(PO4)2", "space_group": "C2/c", "property": "relaxed structure and formation energy", "method": {"name": "r²SCAN+U (U = 1 eV on Cr)", "program": "dft", "known_error": "On oxides and halides with a U in our tests, it missed measured formation enthalpies by 0.03 eV per atom and volumes by 1% on average. Its competing phases and elements may have used any of our builds. Put on one zero, their energies agreed within 0.13 meV per atom in nine of ten, but about one magnetic run in fifty ended in another state."}, "notes": ["The hull is built from a list of measured and predicted phases of these elements, in the same method. Most of those were relaxed by a learned potential and then loosely by DFT, which in a few left the potential's cell as it was.", "The energies of the metals with a U, and of O₂, F₂ and Cl₂, each have a shift that is fitted to measured formation enthalpies.", "A label such as Cr1 counts that element's sites, in the structure's order.", "The formation energy is relative to hcp Zn, Cr's fitted energy, black P (measured enthalpies usually start from red P or else from white P, which lies higher) and O₂'s fitted energy.", "In our tests on oxides, the gap in r²SCAN with a U missed measured ones by 0.5 eV on average, and was about as often too wide as too narrow.", "r²SCAN+U can choose the wrong magnetic order, or give one to a crystal that really has none."], "caution": "Some of these results are doubtful; see the notes after them.", "structure": {"cell": {"a": 18.363, "b": 5.079, "c": 15.96, "beta": 121.75}, "sites": [["Zn", "8f", 0.1159, 0.1771, 0.132], ["Cr", "4c", 0.25, 0.25, 0], ["Cr", "4e", 0, 0.2427, 0.25], ["Cr", "8f", 0.1073, 0.254, 0.4737], ["P", "8f", 0.0098, 0.2813, 0.6], ["P", "8f", 0.2083, 0.237, 0.3583], ["O", "8f", 0.0148, 0.4185, 0.1271], ["O", "8f", 0.0194, 0.0964, 0.6783], ["O", "8f", 0.0789, 0.2591, 0.9961], ["O", "8f", 0.0841, 0.2113, 0.5836], ["O", "8f", 0.1239, 0.2851, 0.3582], ["O", "8f", 0.1949, 0.3019, 0.2587], ["O", "8f", 0.2242, 0.0726, 0.5606], ["O", "8f", 0.2592, 0.4578, 0.1094]], "relaxed_in": "r²SCAN+U (U = 1 eV on Cr)", "before_relaxation": {"source": "a calculated one from the Materials Project", "space_group": "C2/c", "cell": {"a": 18.076, "b": 5.107, "c": 16.311, "beta": 121.02}, "sites": [["Zn", "8f", 0.1324, 0.2037, 0.1262], ["Cr", "4c", 0.25, 0.25, 0], ["Cr", "4e", 0, 0.1905, 0.25], ["Cr", "8f", 0.1032, 0.2402, 0.4707], ["P", "8f", 0.0161, 0.2864, 0.6066], ["P", "8f", 0.212, 0.222, 0.3577], ["O", "8f", 0.0222, 0.4048, 0.1216], ["O", "8f", 0.0335, 0.1365, 0.6942], ["O", "8f", 0.0781, 0.2414, 0.9802], ["O", "8f", 0.0864, 0.195, 0.5837], ["O", "8f", 0.1247, 0.2425, 0.3571], ["O", "8f", 0.2018, 0.2915, 0.2618], ["O", "8f", 0.2261, 0.077, 0.5619], ["O", "8f", 0.2466, 0.4483, 0.1067]]}}, "values": {"formation_energy_eV_per_atom": -2.213, "energy_above_hull_meV_per_atom": 96, "band_gap_eV": 1.9, "gap_is_direct": false, "least_direct_gap_eV": 2.01, "density_g_per_cm3": 3.77, "volume_Å3_per_atom": 12.17, "magnetic_order": "ferrimagnetic", "kind_of_order_is_decided_in_this_method": true, "net_moment_μB_per_formula_unit": 0.0, "dimensions_of_bonding": 3, "is_polar": false, "nearest_neighbours_Å": {"P–O": 1.5, "Zn–O": 1.87, "Cr–O": 1.97}, "neighbours": {"Zn": "5 O (4 at 1.87 to 2.19 and 1 at 2.64 Å) [1 more O at 3.04 Å]", "Cr1": "4 O (2 at 1.97 and 2 at 2.08 Å) [CrO₄ square, angles 87 to 93°]", "Cr2": "6 O (2 at 2.02, 2 at 2.20 and 2 at 2.30 Å)", "Cr3": "8 O (4 at 2.02 to 2.12 and 4 at 2.59 to 2.92 Å)", "P1 and P2": "4 O at 1.50 to 1.57 Å", "O1": "1 P at 1.57 Å, 2 Cr at 2.12 and 2.30 Å and 1 Zn at 2.19 Å", "O2": "1 P at 1.50 Å, 1 Cr at 2.20 Å (P–O–Cr 161°) and 1 Zn at 2.64 Å", "O3": "1 P at 1.55 Å, 1 Zn at 1.95 Å (P–O–Zn 133°) and 2 Cr at 2.59 and 2.72 Å", "O4": "1 P at 1.56 Å, 1 Cr at 2.02 Å and 1 Zn at 2.09 Å", "O5 and O7": "1 P at 1.57 Å and 2 Cr at 2.02 to 2.08 Å", "O6": "1 P at 1.51 Å and 1 Zn at 1.87 Å (P–O–Zn 132°)", "O8": "1 P at 1.52 Å and 2 Cr at 1.97 and 2.87 Å"}, "shortest_distances_of_other_pairs_Å": {"Zn–P": 2.9, "Cr–P": 2.99, "Cr–Cr": 3.04, "Zn–Cr": 3.28}, "lowest_mixture_of_other_formulas": [{"formula": "CrPO4", "space_group": "Imma", "share_of_atoms": 0.615, "formation_energy_eV_per_atom": -2.47, "structure_is_from": "the Materials Project"}, {"formula": "ZnCr2O4", "space_group": "Fd-3m", "share_of_atoms": 0.179, "formation_energy_eV_per_atom": -2.261, "structure_is_from": "the Materials Project"}, {"formula": "Zn3(PO4)2", "space_group": "C2/c", "share_of_atoms": 0.167, "formation_energy_eV_per_atom": -2.224, "structure_is_from": "the Materials Project"}, {"formula": "ZnP2", "space_group": "P4_32_12", "share_of_atoms": 0.038, "formation_energy_eV_per_atom": -0.331, "structure_is_from": "the Materials Project"}], "energy_above_that_mixture_meV_per_atom": 96}, "notes_on_the_results": {"notes": ["DFT reaches this structure both by itself and after a learned potential has taken the relaxation's first steps. No distortion of lower symmetry was looked for, except any that an order of spins or orbitals brings, so the crystal may be unstable against one.", "Through its 5 O, Zn shares edges with 3 Cr and 1 P, and corners with 1 Cr and 3 P. Through its 4 O, Cr1 shares corners with 4 Cr (Cr–O–Cr 90 to 117°) and 4 P. Through its 6 O, Cr2 shares faces with 2 Cr, edges with 2 Zn, and corners with 6 P. Through its 8 O, Cr3 shares a face with 1 Cr, edges with 2 Zn and 3 P, and corners with 1 Zn, 4 Cr and 2 P. Through its 4 O, P1 shares edges with 1 Zn and 2 Cr, and corners with 2 Zn and 3 Cr. Through its 4 O, P2 shares an edge with 1 Cr, and corners with 1 Zn and 4 Cr.", "No other structure of this formula was found to lie lower.", "Occupations of the d shells' natural orbitals, out of 1 for each spin, with U = 1 eV on Cr: Cr1, majority 0.99 × 2, 0.98, 0.93, 0.23 and minority 0.17, 0.06, 0.05 × 2, 0.02; Cr2, majority 0.99, 0.98 × 3, 0.18 and minority 0.14, 0.07, 0.05 × 2, 0.03; Cr3, majority 0.99 × 3, 0.95, 0.22 and minority 0.16, 0.06, 0.05, 0.04, 0.03.", "The electrons with a U may settle in several states, and this is the lowest that a search found in this cell.", "The band gap is indirect, from the zone-boundary point k = (0.5, 0.5, 0) to Γ. Both edges of the gap belong to the spin of the positive moments. The least direct gap within one spin lies at Γ. Here k is in the reciprocal axes of the conventional cell."]}, "run_times": {"relaxation_and_ground_state": ["The learned potential PET-OMat, first guess at the structure, which DFT may not use (52 atoms): 22 s on 4 vCPUs (AMD EPYC).", "r²SCAN+U single point, 54 runs (spin-polarised): from 12 s (52 atoms, 10 k-points, light settings) to 1.7 min (104 atoms, 40 k-points) on 16 vCPUs, summing to 23 min.", "r²SCAN+U search for the lowest filling of the orbitals, 3 runs (52 atoms, 5 k-points, spin-polarised, light settings): 23 s to 2.7 min each on 4 vCPUs (AMD EPYC), summing to 5.5 min.", "r²SCAN+U relaxation, 4 runs (spin-polarised): from 49 s (52 atoms, 16 k-points, 9 steps) to 93 s (104 atoms, 15 k-points, 7 steps) on 16 vCPUs, summing to 4.8 min.", "r²SCAN+U single point with band energies, 2 runs (52 atoms, 80 k-points, spin-polarised): 91 s (bands at 49 k-points) and 3.3 min (bands at 62 k-points) on 16 vCPUs (Intel Xeon).", "Together these used 9.0 vCPU-hours."]}}